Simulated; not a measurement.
{"series": "on amorphous SiO₂ with 4.1 OH per nm²: first MF₄ binds at O–H and loses F as HF; and in this step the grafted group loses F as HF to another O–H", "what_changes": "the central atom M", "about": "These values are gathered from the members' own records, and the series may have further members that aren't given here. A pair of members is compared in the methods that have both. The methods disagree on it if two put it in opposite orders, each by more than any stated margin, and it's otherwise too close to tell if one is within that margin. Signs are counted likewise. A percentage is null where the mean size is within the margin. Agreement between methods doesn't show that they're right.", "quantities": [{"quantity": "the barrier from the lowest earlier minimum on the surface to the saddle, in eV", "methods_and_checks": ["Plane-wave PAW DFT on slabs in the DFT code, with no zero-point terms. A learned potential proposed the structures, r²SCAN+rVV10 converged them, and any other method is a single point on those. This sort of step missed our check against measurements. Against 4 measured apparent activation energies, of silanes with silica's OH and of water with Al–CH₃, with zero-point terms added, r²SCAN+rVV10 was off by 0.27 eV on average (31% of their mean size), and too low in 2. On the same structures the error was 0.26 eV (30%) in HSE06-D3(BJ), 0.28 eV (33%) in rev-vdW-DF2, 0.48 eV (56%) in RPBE. Of 5 differences over 0.3 eV between those cases, r²SCAN+rVV10 had the right sign in 3, and was off by 0.45 eV (55%) on average. One reference was measured in supercritical CO₂, and one is our slope through two measured rates. No barrier of a metal precursor, or on a nitride, was checked. As a rough test of energies, one molecule's ligand exchanges in r²SCAN+rVV10 released this share of a whole cycle's measured heat, which includes the film's condensation: 72% for Al₂O₃. RPBE has no dispersion term, so can put a state that dispersion binds, as it does a large adsorbed molecule, far too high. The methods' agreement is therefore also counted without it. A value “on a cluster” is a hybrid's on the slab, corrected to the named method on a cluster that is cut from it, and so isn't independent of that hybrid's."], "members": [{"member": "Ge", "note": "Its first exchange was kept to paired silanols, and so may be at another site than that exchange's own record has. It lies at whichever site of one amorphous patch its own search chose, so a difference from another member can be that of their sites.", "r²SCAN+rVV10": 0.94, "CCSD(T) on a cluster": 1.08, "HSE06-D3(BJ)": 0.95, "rev-vdW-DF2": 0.87, "RPBE": 0.96, "ωB97M-V": 1.04}, {"member": "Si", "note": "Its own record lists a doubt. Its first exchange was kept to paired silanols, and so may be at another site than that exchange's own record has. It lies at whichever site of one amorphous patch its own search chose, so a difference from another member can be that of their sites.", "r²SCAN+rVV10": 0.89, "CCSD(T) on a cluster": 1.1, "HSE06-D3(BJ)": 0.97, "rev-vdW-DF2": 0.87, "RPBE": 1.21, "ωB97M-V": 1.02}], "agreement": {"margin": 0.03, "all methods but CCSD(T) on a cluster and RPBE": {"on_each_member's_sign": {"agree": 2, "disagree": 0}, "on_each_pair's_order": {"agree": 0, "disagree": 0, "too_close_to_tell": 1}}, "all methods": {"on_each_member's_sign": {"agree": 2, "disagree": 0}, "on_each_pair's_order": {"agree": 0, "disagree": 1}}, "HSE06-D3(BJ) against r²SCAN+rVV10": {"on_each_member's_sign": {"agree": 2, "disagree": 0}, "on_each_pair's_order": {"agree": 0, "disagree": 0, "too_close_to_tell": 1}, "mean_difference": 0.045, "mean_absolute_difference_as_percent_of_the_mean_size": 4.9, "mean_absolute_difference_in_changes_between_members_as_percent_of_their_mean_size": 140.0}, "rev-vdW-DF2 against r²SCAN+rVV10": {"on_each_member's_sign": {"agree": 2, "disagree": 0}, "on_each_pair's_order": {"agree": 0, "disagree": 0, "too_close_to_tell": 1}, "mean_difference": -0.045, "mean_absolute_difference_as_percent_of_the_mean_size": 4.9, "mean_absolute_difference_in_changes_between_members_as_percent_of_their_mean_size": 100.0}, "ωB97M-V against r²SCAN+rVV10": {"on_each_member's_sign": {"agree": 2, "disagree": 0}, "on_each_pair's_order": {"agree": 0, "disagree": 0, "too_close_to_tell": 1}, "mean_difference": 0.115, "mean_absolute_difference_as_percent_of_the_mean_size": 12.6, "mean_absolute_difference_in_changes_between_members_as_percent_of_their_mean_size": 60.0}, "CCSD(T) on a cluster against r²SCAN+rVV10": {"on_each_member's_sign": {"agree": 2, "disagree": 0}, "on_each_pair's_order": {"agree": 0, "disagree": 0, "too_close_to_tell": 1}, "mean_difference": 0.175, "mean_absolute_difference_as_percent_of_the_mean_size": 19.1, "mean_absolute_difference_in_changes_between_members_as_percent_of_their_mean_size": 140.0}, "RPBE against r²SCAN+rVV10": {"on_each_member's_sign": {"agree": 2, "disagree": 0}, "on_each_pair's_order": {"agree": 0, "disagree": 1}, "mean_difference": 0.17, "mean_absolute_difference_as_percent_of_the_mean_size": 18.6, "mean_absolute_difference_in_changes_between_members_as_percent_of_their_mean_size": 600.0}}}, {"quantity": "the largest rise on the whole way from the reactants to the products, any desorption included, in eV", "methods_and_checks": ["Plane-wave PAW DFT on slabs in the DFT code, with no zero-point terms. A learned potential proposed the structures, r²SCAN+rVV10 converged them, and any other method is a single point on those. This sort of step missed our check against measurements. Against 4 measured apparent activation energies, of silanes with silica's OH and of water with Al–CH₃, with zero-point terms added, r²SCAN+rVV10 was off by 0.27 eV on average (31% of their mean size), and too low in 2. On the same structures the error was 0.26 eV (30%) in HSE06-D3(BJ), 0.28 eV (33%) in rev-vdW-DF2, 0.48 eV (56%) in RPBE. Of 5 differences over 0.3 eV between those cases, r²SCAN+rVV10 had the right sign in 3, and was off by 0.45 eV (55%) on average. One reference was measured in supercritical CO₂, and one is our slope through two measured rates. No barrier of a metal precursor, or on a nitride, was checked. As a rough test of energies, one molecule's ligand exchanges in r²SCAN+rVV10 released this share of a whole cycle's measured heat, which includes the film's condensation: 72% for Al₂O₃. RPBE has no dispersion term, so can put a state that dispersion binds, as it does a large adsorbed molecule, far too high. The methods' agreement is therefore also counted without it. A value “on a cluster” is a hybrid's on the slab, corrected to the named method on a cluster that is cut from it, and so isn't independent of that hybrid's."], "members": [{"member": "Ge", "note": "Its first exchange was kept to paired silanols, and so may be at another site than that exchange's own record has. It lies at whichever site of one amorphous patch its own search chose, so a difference from another member can be that of their sites.", "r²SCAN+rVV10": 0.94, "CCSD(T) on a cluster": 1.08, "HSE06-D3(BJ)": 0.95, "rev-vdW-DF2": 0.87, "RPBE": 0.96, "ωB97M-V": 1.04}, {"member": "Si", "note": "Its own record lists a doubt. Its first exchange was kept to paired silanols, and so may be at another site than that exchange's own record has. It lies at whichever site of one amorphous patch its own search chose, so a difference from another member can be that of their sites.", "r²SCAN+rVV10": 0.89, "CCSD(T) on a cluster": 1.1, "HSE06-D3(BJ)": 0.97, "rev-vdW-DF2": 0.87, "RPBE": 1.21, "ωB97M-V": 1.02}], "agreement": {"margin": 0.03, "all methods but CCSD(T) on a cluster and RPBE": {"on_each_member's_sign": {"agree": 2, "disagree": 0}, "on_each_pair's_order": {"agree": 0, "disagree": 0, "too_close_to_tell": 1}}, "all methods": {"on_each_member's_sign": {"agree": 2, "disagree": 0}, "on_each_pair's_order": {"agree": 0, "disagree": 1}}, "HSE06-D3(BJ) against r²SCAN+rVV10": {"on_each_member's_sign": {"agree": 2, "disagree": 0}, "on_each_pair's_order": {"agree": 0, "disagree": 0, "too_close_to_tell": 1}, "mean_difference": 0.045, "mean_absolute_difference_as_percent_of_the_mean_size": 4.9, "mean_absolute_difference_in_changes_between_members_as_percent_of_their_mean_size": 140.0}, "rev-vdW-DF2 against r²SCAN+rVV10": {"on_each_member's_sign": {"agree": 2, "disagree": 0}, "on_each_pair's_order": {"agree": 0, "disagree": 0, "too_close_to_tell": 1}, "mean_difference": -0.045, "mean_absolute_difference_as_percent_of_the_mean_size": 4.9, "mean_absolute_difference_in_changes_between_members_as_percent_of_their_mean_size": 100.0}, "ωB97M-V against r²SCAN+rVV10": {"on_each_member's_sign": {"agree": 2, "disagree": 0}, "on_each_pair's_order": {"agree": 0, "disagree": 0, "too_close_to_tell": 1}, "mean_difference": 0.115, "mean_absolute_difference_as_percent_of_the_mean_size": 12.6, "mean_absolute_difference_in_changes_between_members_as_percent_of_their_mean_size": 60.0}, "CCSD(T) on a cluster against r²SCAN+rVV10": {"on_each_member's_sign": {"agree": 2, "disagree": 0}, "on_each_pair's_order": {"agree": 0, "disagree": 0, "too_close_to_tell": 1}, "mean_difference": 0.175, "mean_absolute_difference_as_percent_of_the_mean_size": 19.1, "mean_absolute_difference_in_changes_between_members_as_percent_of_their_mean_size": 140.0}, "RPBE against r²SCAN+rVV10": {"on_each_member's_sign": {"agree": 2, "disagree": 0}, "on_each_pair's_order": {"agree": 0, "disagree": 1}, "mean_difference": 0.17, "mean_absolute_difference_as_percent_of_the_mean_size": 18.6, "mean_absolute_difference_in_changes_between_members_as_percent_of_their_mean_size": 600.0}}}, {"quantity": "the reaction energy, in eV", "methods_and_checks": ["Plane-wave PAW DFT on slabs in the DFT code, with no zero-point terms. A learned potential proposed the structures, r²SCAN+rVV10 converged them, and any other method is a single point on those. This sort of step missed our check against measurements. Against 4 measured apparent activation energies, of silanes with silica's OH and of water with Al–CH₃, with zero-point terms added, r²SCAN+rVV10 was off by 0.27 eV on average (31% of their mean size), and too low in 2. On the same structures the error was 0.26 eV (30%) in HSE06-D3(BJ), 0.28 eV (33%) in rev-vdW-DF2, 0.48 eV (56%) in RPBE. Of 5 differences over 0.3 eV between those cases, r²SCAN+rVV10 had the right sign in 3, and was off by 0.45 eV (55%) on average. One reference was measured in supercritical CO₂, and one is our slope through two measured rates. No barrier of a metal precursor, or on a nitride, was checked. As a rough test of energies, one molecule's ligand exchanges in r²SCAN+rVV10 released this share of a whole cycle's measured heat, which includes the film's condensation: 72% for Al₂O₃. RPBE has no dispersion term, so can put a state that dispersion binds, as it does a large adsorbed molecule, far too high. The methods' agreement is therefore also counted without it. A value “on a cluster” is a hybrid's on the slab, corrected to the named method on a cluster that is cut from it, and so isn't independent of that hybrid's."], "members": [{"member": "Ge", "note": "Its first exchange was kept to paired silanols, and so may be at another site than that exchange's own record has. It lies at whichever site of one amorphous patch its own search chose, so a difference from another member can be that of their sites.", "r²SCAN+rVV10": 0.7, "CCSD(T) on a cluster": 0.5, "HSE06-D3(BJ)": 0.52, "rev-vdW-DF2": 0.56, "RPBE": 0.28, "ωB97M-V": 0.62}, {"member": "Si", "note": "Its own record lists a doubt. Its first exchange was kept to paired silanols, and so may be at another site than that exchange's own record has. It lies at whichever site of one amorphous patch its own search chose, so a difference from another member can be that of their sites.", "r²SCAN+rVV10": 0.81, "CCSD(T) on a cluster": 0.72, "HSE06-D3(BJ)": 0.74, "rev-vdW-DF2": 0.74, "RPBE": 0.65, "ωB97M-V": 0.75}], "agreement": {"margin": 0.03, "all methods but CCSD(T) on a cluster and RPBE": {"on_each_member's_sign": {"agree": 2, "disagree": 0}, "on_each_pair's_order": {"agree": 1, "disagree": 0}}, "all methods": {"on_each_member's_sign": {"agree": 2, "disagree": 0}, "on_each_pair's_order": {"agree": 1, "disagree": 0}}, "HSE06-D3(BJ) against r²SCAN+rVV10": {"on_each_member's_sign": {"agree": 2, "disagree": 0}, "on_each_pair's_order": {"agree": 1, "disagree": 0}, "mean_difference": -0.125, "mean_absolute_difference_as_percent_of_the_mean_size": 16.6, "mean_absolute_difference_in_changes_between_members_as_percent_of_their_mean_size": 100.0}, "rev-vdW-DF2 against r²SCAN+rVV10": {"on_each_member's_sign": {"agree": 2, "disagree": 0}, "on_each_pair's_order": {"agree": 1, "disagree": 0}, "mean_difference": -0.105, "mean_absolute_difference_as_percent_of_the_mean_size": 13.9, "mean_absolute_difference_in_changes_between_members_as_percent_of_their_mean_size": 63.6}, "ωB97M-V against r²SCAN+rVV10": {"on_each_member's_sign": {"agree": 2, "disagree": 0}, "on_each_pair's_order": {"agree": 1, "disagree": 0}, "mean_difference": -0.07, "mean_absolute_difference_as_percent_of_the_mean_size": 9.3, "mean_absolute_difference_in_changes_between_members_as_percent_of_their_mean_size": 18.2}, "CCSD(T) on a cluster against r²SCAN+rVV10": {"on_each_member's_sign": {"agree": 2, "disagree": 0}, "on_each_pair's_order": {"agree": 1, "disagree": 0}, "mean_difference": -0.145, "mean_absolute_difference_as_percent_of_the_mean_size": 19.2, "mean_absolute_difference_in_changes_between_members_as_percent_of_their_mean_size": 100.0}, "RPBE against r²SCAN+rVV10": {"on_each_member's_sign": {"agree": 2, "disagree": 0}, "on_each_pair's_order": {"agree": 1, "disagree": 0}, "mean_difference": -0.29, "mean_absolute_difference_as_percent_of_the_mean_size": 38.4, "mean_absolute_difference_in_changes_between_members_as_percent_of_their_mean_size": 236.4}}}]}